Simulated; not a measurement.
{"formula": "La2Ir2O7", "space_group": "Fd-3m", "property": "vacancy", "of": {"defect": "O vacancy", "site": ["O", "48f", 0.4214, 0.125, 0.125], "charge": 0}, "method": {"name": "r²SCAN supercell, relaxed in a fixed cell", "program": "dft", "known_error": "In 25 pure metals the vacancy's energy was 0.3 eV from the measured one on average and up to 1.1 eV off, and O's in twelve oxides 0.8 eV and up to 1.9; no alloy or metallic compound was checked, and of magnetic compounds only two oxides, whose O vacancies were 0.3 and 0.9 eV too high."}, "notes": ["It is in an antiferromagnetic supercell of 88 atoms that repeats every 10.5 Å.", "In the compound the chemical potential of O is at most its element's, and wherever it is lower, the vacancy costs less by as much.", "An element's sites are numbered in the order in which the structure lists them.", "The values leave out spin–orbit coupling.", "The remaining notes are on the crystal's structure and ground state.", "Without a U, r²SCAN can turn an insulating oxide or halide with moments into a metal.", "r²SCAN can give a metal moments that are too large, or that the real one lacks, and can choose the wrong order."], "caution": "The crystal's structure or ground state is in some doubt; see the notes after the results.", "values": {"formation_energy_with_its_atom_put_in_its_element_eV": 4.07, "the_same_with_no_atom_moved_eV": 4.4, "element_as": "O₂ molecules", "change_of_net_moment_muB": 3.0}, "structure": {"origin_choice": 2, "cell": {"a": 10.495}, "sites": [["La", "16c", 0, 0, 0], ["Ir", "16d", 0.5, 0.5, 0.5], ["O", "8a", 0.125, 0.125, 0.125], ["O", "48f", 0.4214, 0.125, 0.125]], "relaxed_in": "r²SCAN", "starting_structure": "a calculated one from the Alexandria database"}, "ground_state": {"method": "r²SCAN", "program": "dft", "energy_above_hull_meV_per_atom": 22, "magnetic_order": "antiferromagnetic", "kind_of_order_is_decided_in_this_method": false}, "notes_on_the_results": {"notes": ["Of the sites that DFT relaxed, the cheapest is O2.", "Relaxing moves the nearest atoms: 2 Ir by 0.18 Å inwards.", "A learned potential (PET-OMat) gave DFT its first guesses, and found no other low minimum by pushing the atoms around this vacancy. Also relaxed: another O2, 0.06 eV higher (its largest move is Ir's 0.19 Å); a third O2, 0.06 eV higher (its largest move is Ir's 0.18 Å); a fourth O2, 0.08 eV higher (its largest move is Ir's 0.18 Å). Further sites were relaxed only with that potential, which puts O1 and another O1 higher, though it can misrank them.", "The remaining notes are on the crystal's structure and ground state.", "The magnetic order is undecided, since the lowest states are too close to rank with confidence.", "The moments vanish in a run with spin–orbit coupling, so the magnetic order that is given may exist only without it."]}, "run_times": {"this_property": ["The learned potential PET-OMat, relaxations of a supercell with a vacancy (87 atoms, 6 defect positions): 87 s on 16 vCPUs (AMD EPYC).", "r²SCAN relaxation in a fixed cell, 5 runs (3×3×3 k-mesh, spin-polarised): from 2.2 min (88 atoms, 5 steps) to 5.8 min (87 atoms, 5 steps) on 16 vCPUs, summing to 19 min.", "r²SCAN single point, 3 runs (spin-polarised): from 87 s (44 atoms, 54 k-points) to 10 min (87 atoms, 3×3×3 k-mesh) on 4 vCPUs, summing to 17 min.", "r²SCAN single point, 6 runs (87 atoms, spin-polarised): from 1.7 min (3×3×3 k-mesh) to 15 min (128 k-points) on 16 vCPUs, summing to 49 min.", "r²SCAN single point (87 atoms, 128 k-points, spin-polarised): 8.7 min on 32 vCPUs (AMD EPYC).", "Together these used 24 vCPU-hours.", "Its runs, timed or not, include those on the perfect crystal, but not any shared ones behind its element's energy."]}}